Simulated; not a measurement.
{"formula": "W2MnFe3", "space_group": "R-3m", "property": "electric field gradients and quadrupole couplings", "method": {"name": "r²SCAN", "program": "our DFT code", "known_error": "In our tests on 74 crystals, none a known magnet or with a U, 83 quadrupole couplings lay typically 10% from the measured ones, but small ones can be far off, and in four salts with nearly degenerate d orbitals Fe's Mössbauer splittings were mostly 1.6 to 3 times too large."}, "notes": ["The gradients are for atoms at rest. Vzz is the tensor's principal value of largest size. A coupling is the size of eQVzz/h, for the isotope's tabulated quadrupole moment Q (Stone, IAEA, INDC(NDS)-0833, 2021).", "Spin–orbit coupling is left out, which can move the gradients at and beside W. In our tests it moved some heavy elements' by next to nothing, and Bi's in Bi₂Se₃ by over half.", "We haven't compared a gradient at W with measurement, so the known error doesn't cover it.", "The remaining notes are on the crystal's structure and ground state.", "r²SCAN puts the magnetic metals Cr, Fe and Co too low in energy beside many of their compounds, so one that has been made can seem unstable, most of all where that element is among its competing phases.", "r²SCAN can give a metal moments that are too large, or that the real one lacks, and can choose the wrong order."], "caution": "Some of these results are doubtful; see the notes after them.", "structure": {"cell": {"a": 4.733, "c": 11.915}, "sites": [["W", "6c", 0, 0, 0.3745], ["Mn", "3a", 0, 0, 0], ["Fe", "9d", 0.5, 0, 0.5]], "relaxed_in": "r²SCAN", "starting_structure": "a calculated one from the Alexandria database"}, "values": {"sites": {"W": {"Vzz_1e21_V_per_m2": 2.91, "asymmetry": 0.0}, "Mn": {"Vzz_1e21_V_per_m2": -0.17, "asymmetry": 0.0, "Vzz_axis": "along c", "isotope": "55Mn", "quadrupole_coupling_size_MHz": 1.38, "highest_NQR_line_MHz": 0.415}, "Fe": {"Vzz_1e21_V_per_m2": -2.99, "asymmetry": 0.36}}}, "ground_state": {"method": "r²SCAN", "program": "our DFT code", "energy_above_hull_meV_per_atom": 145, "magnetic_order": "antiferromagnetic"}, "repeats": [{"of": "a calculation of field gradients", "report": ["Electric field gradients at Mn, by VASP in r²SCAN, for the crystal at rest. Vzz is the tensor's principal value of largest size, in 10²¹ V/m², and η its asymmetry. C_Q is the size of eQVzz/h, for ⁵⁵Mn, which has spin 5/2 and Q = +330 mb. Every atom is held where it was in our DFT code's calculation of the field gradients.", "Mn: Vzz = −0.48 along c and η = 0, so ⁵⁵Mn has C_Q = 3.80 MHz and its highest NQR line at 1.14 MHz.", "Vzz at other sites: W +0.18 to +1.70, Fe −3.23.", "Spin–orbit coupling is left out, which can move the gradients at and beside W.", "In our tests in r²SCAN, gradients of under 10²¹ V/m² differed between the two codes by 0.09 × 10²¹ or more at one site in ten.", "The number of sites follows from the structure, which the repeat holds, so it isn't checked."]}], "notes_on_the_results": {"notes": ["By Löwdin's projections, Mn's d orbitals hold 5.75 electrons, and dxy + dx²−y² − (dxz + dyz)/2 − dz² is −0.05, with z along the axis of Vzz. These counts move charge from anions to cations, so they compare only between sites with like neighbours, and to about 0.03 electron. A positive imbalance makes Vzz more positive, but uneven p orbitals, which aren't counted, often outweigh it.", "At W and Fe, a coarser mesh of k-points may change the gradient by up to a quarter, or by 0.04 × 10²¹ V/m² where it is small.", "The gradients are those of the magnetic state, whose order, uneven filling of the orbitals or slight distortion can give a site a gradient or an asymmetry that the structure's symmetry forbids. Where it makes a site's atoms differ, the largest is given. Vzz runs from +0.60 to +2.91 at W. An NQR line leaves out the hyperfine field of that order, which would split it.", "The remaining notes are on the crystal's structure and ground state.", "Another structure of this formula, one from OQMD in space group P6_3/mmc, lies 8 meV per atom below the crystal.", "In its magnetic order, a distortion shifts atoms by up to 0.06 Å, which is averaged out in the structure that is given."]}, "run_times": {"this_property": ["Our DFT code, r²SCAN single point with electric field gradients, 2 runs (12 atoms, spin-polarised): 41 s (784 k-points) and 46 s (1,323 k-points) on 16 vCPUs (AMD EPYC).", "Our DFT code, r²SCAN single point (12 atoms, 784 k-points, spin-polarised): 41 s on 16 vCPUs (AMD EPYC).", "Together these used 34 vCPU-minutes."]}}